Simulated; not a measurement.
{"fragment": "CH4", "formula": "CH4", "covered_by": "CH3*, 6 in the cell, or 5.3 a nm²", "face": "Mo(110)", "about": "Part of a network of reactions for the thermal atomic layer deposition of Mo on itself. The slab was cut from the crystal at rev-vdW-DF2's lattice (a = 3.149 Å), and is 6.7 Å thick, with its lowest 50% of atoms held. In rev-vdW-DF2's tests of this slab with Cl, CO and an adatom, a finer k-mesh than the energies' moved an energy of adsorption by up to 0.03 eV (1.5%), a wider cell (where the site was the same) by 0.02 eV (0.8%), and more held layers by 0.02 eV (0.9%), where the percentages are of those energies' mean size. ", "method": "Plane-wave PAW DFT in our DFT code. rev-vdW-DF2 made the structures and vibrations, from starts that learned potentials proposed, and r²SCAN+rVV10, optB88-vdW and RPBE are single points on those structures. optB88-vdW is close kin to rev-vdW-DF2, so their agreement shows little. RPBE has no dispersion, so it binds large fragments too weakly, to the slab and to each other. A star marks what is adsorbed. Energies are electronic, with no zero-point energy unless they say so. PET-MAD ran with D3 dispersion. The slab is Mo64, with its lowest 32 atoms held, in a cell of 1.12 nm² by 25 Å, with a dipole correction. Its k-mesh is 2×2 shifted for structures and 3×3 for energies, which are extrapolated from a Gaussian smearing of 0.2 eV. Each energy had a search for lower electronic states. rev-vdW-DF2's also tested for a magnet, and the other methods have spin only where it found one. In a bond or a structure the slab's atoms are marked (s) and the layer's (l), and z is from the slab's highest atom under the layer alone. Atoms count as bonded within 1.22 times the sum of their covalent radii plus 0.1 Å, and hollows of different stacking aren't told apart. Wavenumbers are with the slab held still, so by the reduced mass the stretch of a bond to one of its atoms is too low, by up to about half where that atom is much the lighter. The layer is held still too, so the stretch of a heavy atom's bond to one of its light atoms can be several times too low. The layer's copies are spectators, and whatever the equation names is added to them. Every structure has that same count, which stay whole on the slab but are arranged anew, and its energy is taken against the layer alone, as its own search arranged it, which needn't be the lowest way. What is added can squeeze the spectators into the rest of a small cell, which can cost more than on a wide face at this coverage. Only a metal atom that is added, bare or in a complex, may bond to spectators, and not if one of its ligands is their like. Any other bond to one counts as another species, and so as another step. Whether such a layer would form, or last at a process's temperature, isn't tested here.", "the_layer_alone_in_rev-vdW-DF2": {"copies_by_their_bonds": {"C to 3 Mo": 4, "C to 3 Mo; H to 1 Mo": 2}}, "known_errors": ["Against 9 binding energies of H, O and small molecules on Ru, Rh and Ir, derived from measurements, the mean absolute error was 0.33 eV (29% of the mean size) in rev-vdW-DF2, 0.49 (43%) in r²SCAN+rVV10, 0.33 (29%) in optB88-vdW and 0.29 (25%) in RPBE. In rev-vdW-DF2, all of them were too strong. RPBE's error is mostly that of NH₃ and two alkanes, which it binds too weakly or not at all. In rev-vdW-DF2, 7 differences between them of over 0.2 eV (0.61 on average) were 25% off, and 100% had the right sign. So rev-vdW-DF2 missed our pass mark (0.2 eV and 25%, with differences under 50% off and 85% right in sign). Trends between faces are barely tested. No measured case had a halogen, a precursor or a large ligand, or was on Mo or a compound.", "That check is of clean faces. Among spectators only two values were checked, water's binding among O on Ru and CO's barrier to burning among O on Rh (with 0.44 of a layer, against the measured 0.5), and the mean absolute error was 0.18 eV (20% of the mean size) in rev-vdW-DF2, 0.33 (37%) in r²SCAN+rVV10, 0.18 (21%) in optB88-vdW and 0.27 (30%) in RPBE. These are too few for a pass.", "A lower arrangement may exist. A fragment that is no step's reactant has seldom had such a start.", "Of 161 random states and tops on covered faces, a search twice as long from another seed found one lower by over 0.1 eV for 29 (18%), by 1.12 eV at most, and only a higher one for 25. It found one for 1 of the 2 that had none.", "In 14 random cases with no spin in the narrower cells, VASP's r²SCAN+rVV10 gave the saddles' heights over their two ends within 0.008 eV of this program's on average (1.0% of their mean size), and 0.04 eV at worst."], "search": "The learned potential PET-MAD relaxed 72 starts, and then 32 changes to the lowest. Another learned potential relaxed the lowest again. DFT relaxed 5 of the proposed structures.", "reaction": "CH4(g) → CH4*", "its_energy_eV": {"covered": {"rev-vdW-DF2": -0.13, "r²SCAN+rVV10": -0.15, "optB88-vdW": -0.18, "RPBE": 0.07, "range": "0.25 eV, 189% of their mean size (0.05 eV without RPBE)", "signs": "differ, but only by RPBE's"}, "clean": {"rev-vdW-DF2": -0.12, "r²SCAN+rVV10": -0.16, "optB88-vdW": -0.16, "RPBE": 0.08}}, "rise_from_the_clean_face_eV": {"rev-vdW-DF2": -0.01, "r²SCAN+rVV10": 0.0, "optB88-vdW": -0.02, "RPBE": -0.01, "range": "0.02 eV, of values near zero (0.02 eV without RPBE)", "signs": "too near zero to tell"}, "in_rev-vdW-DF2": {"bonded": "it lies clear of the slab", "bonded_on_the_clean_face": "no bond to the slab", "bonds_to_the_slab_Å": "none, and the nearest contact is 3.77 Å", "own_bonds_Å": {"C1–H2": 1.1, "C1–H3": 1.1, "C1–H4": 1.1, "C1–H5": 1.1}, "bader_charge_e": -0.01, "bader_charges_e": {"C1": -0.01, "H2": 0.0, "H3": -0.0, "H4": -0.01, "H5": 0.0}, "work_function_eV": {"the_layer_alone": 3.56, "with_it": 3.53}, "wavenumbers_cm-1": "40i 31i 49 59 89 138 1286 1287 1290 1505 1507 2939 3043 3051 3055", "to_the_nearest_spectators_Å": ["H4–H(l) 2.37", "H4–H(l) 2.40", "H4–H(l) 2.53"], "structure_Å": "C1 0.00 0.00 4.52; H2 -0.97 -0.49 4.66; H3 -0.09 1.07 4.75; H4 0.32 -0.12 3.48; H5 0.74 -0.45 5.19; H(l) -0.31 -1.89 2.03; H(l) 2.04 0.99 2.23; H(l) -1.70 0.66 2.17"}, "run_times": ["a search for a fragment's layers with the learned potential PET-MAD (128 atoms): 2,259 s on 16 vCPUs (AMD EPYC).", "anneals by molecular dynamics, and relaxations with a learned potential, and not DFT (88 atoms): 105 s on one shared H100.", "relaxations with a learned potential, and not DFT, 2 runs (88 to 93 atoms): 1 to 2 s each on one shared H100.", "rev-vdW-DF2 relaxation of a slab in our DFT code, 9 runs (88 to 93 atoms): 54 to 389 s each on 16 vCPUs (AMD EPYC, Intel Xeon).", "rev-vdW-DF2 single point on a slab in our DFT code, with a search for lower electronic states, 3 runs (88 to 93 atoms): 30 to 445 s each on 16 vCPUs (AMD EPYC, Intel Xeon).", "a search for a fragment's poses with the learned potential PET-MAD (69 atoms): 57 s on 16 vCPUs (AMD EPYC).", "a search for a fragment's poses among spectators with the learned potential PET-MAD (93 atoms): 234 s on 16 vCPUs (AMD EPYC).", "r²SCAN+rVV10 single point on a slab in our DFT code, with a search for lower electronic states, 2 runs (88 to 93 atoms): 134 to 310 s each on 16 vCPUs (AMD EPYC, Intel Xeon).", "optB88-vdW single point on a slab in our DFT code, with a search for lower electronic states, 2 runs (88 to 93 atoms): 48 to 61 s each on 16 vCPUs (AMD EPYC).", "RPBE single point on a slab in our DFT code, with a search for lower electronic states, 2 runs (88 to 93 atoms): 37 to 40 s each on 16 vCPUs (AMD EPYC).", "rev-vdW-DF2 force constants of an adsorbate by finite differences in our DFT code (93 atoms): 1,161 s on 16 vCPUs (Intel Xeon)."]}